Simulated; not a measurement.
{"formula": "SrFe2Cl8", "space_group": "C2/c", "property": "orbital make-up of the electronic states", "method": {"name": "r²SCAN+U+rVV10 (U = 2.5 eV on Fe), with Löwdin's projections of the states", "program": "our DFT code", "known_error": "In our tests on eleven compounds of Cr to Ni, VASP's U, which acts on other orbitals than our DFT code's, gave the d states 1 to 9 points more of the valence edge, in one made the lowest empty state another band's, and moved the d states' centre up by up to 0.4 eV and the anion's p down by up to 0.6 in the five where those were compared, while another choice of orbitals often changes a share by 10 to 60% of itself."}, "notes": ["Our DFT code projects the states on free atoms' orbitals, made orthogonal by Löwdin's method, and our own script averages over energy, so counts and shares are approximate.", "A shell's centre is the mean energy of the middle 80% of its filled states, over all its element's atoms, and its marks are the means around their 10% and 90% points. Its count includes its share of the bonds, so a formally empty shell has one too.", "Energies are from the valence-band top, and states are counted down to −12 eV, or −17 for Cl 3p. A shell may have gaps between its marks, so its centre is a mean and needn't be a level. Weight in a distant band can pull a mark far out, and the centre too.", "The U lowers the filled states of the shell that it acts on and raises the empty ones, so these figures depend on its size.", "The shares of the highest filled and the lowest empty state are means over any states that are degenerate with them. Those within 0.3 eV can differ, since a flatter band nearby can outweigh that state.", "The rest of the states lies in shells that aren't named, such as most elements' outer s, or in no orbital, as between the atoms. Most metals' empty p shells aren't projected on, so their neighbours' counts and shares take in part of that weight.", "The empty d shell of Sr is projected on for the shares, and not for the counts.", "The d shell of Sr is wide enough to take in part of the neighbours' states, so its weight in the filled states can be too high.", "The remaining notes are on the crystal's structure and ground state.", "In our tests on five chlorides and bromides, the gap in r²SCAN with a U was up to 1.5 eV too narrow.", "r²SCAN+U+rVV10 can choose the wrong magnetic order, or give one to a crystal that really has none."], "caution": "The crystal's structure or ground state is in some doubt; see the notes after the results.", "values": {"filled_shells": {"Fe 3d": {"electrons_per_atom": 5.8, "centre_eV": -5.16, "lower_mark_eV": -5.9, "upper_mark_eV": -1.3}, "Cl 3p": {"electrons_per_atom": 5.6, "centre_eV": -1.46, "lower_mark_eV": -3.0, "upper_mark_eV": -0.3}}, "shares_within_0.3_eV_of_the_valence_band_top_percent": {"Cl 3p": 93, "Fe 3d": 6, "the rest": 1}, "shares_within_0.3_eV_of_the_conduction_band_bottom_percent": {"Fe 3d": 79, "Cl 3p": 18, "Sr 4d": 1, "the rest": 2}, "shares_of_the_highest_filled_state_percent": {"Cl 3p": 91, "Fe 3d": 8, "the rest": 1}, "shares_of_the_lowest_empty_state_percent": {"Fe 3d": 87, "Cl 3p": 10, "Sr 4d": 1, "the rest": 2}}, "structure": {"cell": {"a": 16.172, "b": 9.243, "c": 10.84, "beta": 131.02}, "sites": [["Sr", "4e", 0, 0.0358, 0.25], ["Fe", "8f", 0.0975, 0.2684, 0.0548], ["Cl", "8f", 0.0707, 0.1661, 0.6123], ["Cl", "8f", 0.1078, 0.4824, -0.011], ["Cl", "8f", 0.1485, 0.2543, 0.3012], ["Cl", "8f", 0.194, 0.1087, 1.0403]], "relaxed_in": "r²SCAN+U+rVV10 (U = 2.5 eV on Fe)", "starting_structure": "a calculated one from the Alexandria database"}, "ground_state": {"method": "r²SCAN+U+rVV10", "program": "our DFT code", "energy_above_hull_meV_per_atom": 56, "magnetic_order": "antiferromagnetic"}, "notes_on_the_results": {"notes": ["The remaining notes are on the crystal's structure and ground state.", "The crystal's relaxation moved far from the starting structure.", "Another structure of this formula, one built by analogy with a form of SrAl₂Cl₈, in space group I4_1/acd, lies 5 meV per atom below the crystal."]}, "run_times": {"this_property": ["Our DFT code, r²SCAN+U+rVV10 single point with density of states, 2 runs (44 atoms, 3×3×3 k-mesh, 150-point k-mesh for the density of states, spin-polarised): 3.3 to 6.2 min each on 16 vCPUs.", "Of these, the runs added for the analysis of the shells (methods run: r²SCAN+U+rVV10) used 99 vCPU-minutes.", "Of these, the runs added for the analysis of the band edges (methods run: r²SCAN+U+rVV10) used 53 vCPU-minutes.", "A calculation may also rest on runs that weren't added for it."]}}